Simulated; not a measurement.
{"formula": "Cs2NiMnS4", "space_group": "Fddd", "property": "magnetic ground state among collinear orders", "method": {"name": "r²SCAN+rVV10", "program": "dft", "known_error": "On metals of V to Ni other than oxides and halides in our tests, it told rightly whether a magnet has a net moment or is an antiferromagnet in 82 of 96, made strong magnets' net moments 14% too large on average, and gave moments to 13 of 22 that have no magnetic order. Its competing phases and elements may have used any of our builds. Put on one zero, their energies agreed within 0.13 meV per atom in nine of ten, but about one magnetic run in fifty ended in another state."}, "notes": ["The moments are spins alone, and a site's is that within a sphere whose radius is about 0.4 of its atom's shortest bond.", "Plain r²SCAN's moments in the antiferromagnetic metals that we tested were about right where the measured ones are large, but 1 to 2 μB too high where those are about 2 μB or less. Plain r²SCAN also gives moments, small or large, to many metals that have no magnetic order.", "Without a U, r²SCAN+rVV10 can turn an insulating sulfide or selenide with moments into a metal, as r²SCAN did GaV₄S₈ in our tests, though most such metals had no gap in HSE06 either."], "caution": "Some of these results are doubtful; see the notes after them.", "structure": {"origin_choice": 2, "cell": {"a": 5.502, "b": 13.53, "c": 24.192}, "sites": [["Cs", "16g", 0.125, 0.125, 0.3013], ["Ni", "8a", 0.125, 0.125, 0.125], ["Mn", "8b", 0.125, 0.125, 0.625], ["S", "32h", 0.1227, 0.2856, 0.825]], "relaxed_in": "r²SCAN+rVV10", "starting_structure": "a calculated one from the Alexandria database"}, "values": {"magnetic_order": "antiferromagnetic", "kind_of_order_is_decided_in_this_method": false, "net_moment_μB_per_formula_unit": 0.0, "site_moments_μB": {"Ni": [1.14, -1.14], "Mn": [2.77, -2.77], "S": [0.14, -0.14]}, "list_of_orders": [{"order": "the ground state's order (spins opposed in all of the Mn–Ni pairs at 2.76 Å, all at 6.73 Å, all of the Ni–Ni pairs at 7.07 Å and none of the Mn–Ni pairs at 7.07 Å)", "energy_meV_per_magnetic_atom": -3.2}, {"order": "spins opposed in all of the Mn–Ni pairs at 2.76 Å, all at 6.73 Å, half of the Ni–Ni pairs at 7.07 Å and half of the Mn–Ni pairs at 7.07 Å", "energy_meV_per_magnetic_atom": -1.6}, {"order": "Mn opposed to Ni (spins opposed in all of the Mn–Ni pairs at 2.76 Å, all at 6.73 Å, none of the Ni–Ni pairs at 7.07 Å and all of the Mn–Ni pairs at 7.07 Å)", "energy_meV_per_magnetic_atom": 0}]}, "ground_state": {"method": "r²SCAN+rVV10", "program": "dft", "energy_above_hull_meV_per_atom": 44}, "notes_on_the_results": {"notes": ["By their coarse meshes of k-points, the list's energies can be several meV off.", "The magnetic order is undecided, since the lowest states are too close to rank with confidence. One of them has a net moment of 1.0 μB per formula unit, and the values are for another. Spins are opposed in all of the Mn–Ni pairs at 2.75 Å. The spins form (111) layers 1.2 Å apart, two up and two down.", "This is the lowest state found from 15 collinear starts. The list's distances and energies, per Ni or Mn atom, are from rougher runs with fewer k-points, on the structure relaxed from parallel spins. With the two compared states relaxed and with the full k-points, this state lies 3.2 meV per Ni or Mn atom below the state that parallel spins led to. Some spins of a parallel start turned over by themselves, so there is no relaxed parallel state to compare with. The list leaves out further states, from +0.4 up."]}}